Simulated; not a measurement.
{"formula": "La2Ag3ZnAl4", "space_group": "P-4m2", "property": "optical response and colour of a metal", "method": {"name": "r²SCAN", "program": "dft", "known_error": "In our tests on 21 metals, its reflectance near 633 nm missed the measured one by 4 percentage points in the median, but by 19 to 28 in copper, TiN and AuAl₂, and in an earlier test by 38 in VN."}, "notes": ["The spectrum is that of independent particles, without local fields or spin–orbit coupling. The free electrons' damping isn't calculated, but taken as 0.1 eV. The transitions between bands are smeared by 0.1 eV, and their lifetimes, which would smooth peaks and dips, are left out.", "A reflectance is a flat surface's at normal incidence, and the colour is that of its mirror reflection in daylight. They and ε are means over polarisations. The film is free-standing and has that mean ε, and the sunlight is AM1.5G. The sphere is far smaller than the wavelength, and a value for a range is a mean over photon energy. The dip is the lowest clear local minimum from 390 to 750 nm, and its place is only rough.", "r²SCAN puts the filled d bands of Ag too high, so any transitions from them begin too low, in a true metal by some tenths of an eV. r²SCAN misplaces the f levels of La, so the transitions from or to them are unreliable.", "The lowest plasmon is taken as the first energy at which ε₁ rises through zero with an ε₂ under 2, or under 5 if that zero is sharp. The strongest peak of energy loss can lie far higher. Over 8 eV ε₁ often grazes zero, so the plasmon can be many eV wide, and another zero could have counted. Its energy hasn't been tested against measurement."], "values": {"unscreened_plasma_energy_of_free_electrons_eV": 4.6, "least_unscreened_plasma_energy_over_polarisations_eV": 3.77, "polarisation_of_plasmon_and_onset": "across c", "lowest_plasmon_eV": 12.08, "interband_onset_eV": null, "reflectance_percent": {"450 nm": 52, "550 nm": 54, "633 nm": 52, "650 nm": 51}, "permittivity_at_633_nm": {"ε1": -0.21, "ε2": 19}, "dip_in_reflectance": {"wavelength_nm": 700, "reflectance_percent": 47}, "interband_ε2": {"0.5 eV": 60, "0.75 eV": 35, "1 eV": 25, "1.25 eV": 20, "1.5 eV": 14, "2 eV": 19, "3 eV": 8.9, "5 eV": 7.7}, "plasmonic_quality_−ε1/ε2_at_633_nm": 0.01, "colour_CIELAB": {"L*": 78, "a*": -1, "b*": 2, "C*": 2}, "sunlight_absorbed_by_an_opaque_piece_percent": 40, "daylight_through_a_10_nm_film_percent": 28, "width_of_hyperbolic_range_eV": 0.0, "absorption_of_a_small_sphere_in_water_um2_per_um3": {"400 to 700 nm": 21, "700 to 1350 nm": 7.5}, "mean_interband_ε2_from_800_to_2500_nm": 28}, "structure": {"cell": {"a": 4.421, "c": 10.776}, "sites": [["La", "2g", 0, 0.5, 0.2458], ["Ag", "1a", 0, 0, 0], ["Ag", "2g", 0, 0.5, 0.6316], ["Zn", "1b", 0.5, 0.5, 0], ["Al", "1c", 0.5, 0.5, 0.5], ["Al", "1d", 0, 0, 0.5], ["Al", "2g", 0, 0.5, 0.8701]], "relaxed_in": "r²SCAN", "starting_structure": "a calculated one from the Alexandria database"}, "ground_state": {"method": "r²SCAN", "program": "dft", "energy_above_hull_meV_per_atom": 26, "magnetic_order": "none"}, "notes_on_the_results": {"notes": ["The free electrons' plasma energy is 4.60 eV (5.0 across c and 3.8 along c). The plasmon is given for light polarised across c, where the crystal conducts best. That polarisation's ε₁ first rises through zero at 1.70 eV, but with an ε₂ of 14 that is too damped to count as a plasmon. The lowest zero that is sharp, or has little loss, is the plasmon at 12.08 eV.", "Up to 8 eV, the mean ε₂ of the transitions between bands has a local peak of 19 at 2.0 eV. For light polarised across c, the ε₂ of the transitions between bands is already over 1 at 0.3 eV, the lowest energy that is looked at, so no onset is given. A clear window, in which it stays under 1 just above the plasmon, is looked for only where the plasmon lies under 5 eV.", "At 633 nm, by axis, ε is 0.02 + 23i across c and −0.68 + 11i along c. Depending on the polarisation, it reflects 56% across c and 46% along c, a contrast of 10 points.", "Between 0.5 and 5 eV, a small sphere of it in water absorbs with its most prominent peak at 1.67 eV, where its cross-section for each volume is 15 μm² per μm³ and ε is −4.9 + 9.8i for the polarisation that absorbs most. By 5 eV that cross-section has risen further, to 70. The sphere's plasmon needs ε₁ near −3.5 and a small ε₂.", "From 2.11 eV to 2.59 eV, ε₁ is negative for one polarisation and positive for another, and that is the widest of several such stretches. But to count as hyperbolic it has to be larger in size than ε₂ in both, and no such range is 0.05 eV wide. Within that stretch it comes nearest at 2.44 eV, where ε is −4.7 + 14i across c and 1.7 + 12i along c."]}, "run_times": {"this_property": ["r²SCAN single point with independent-particle optics (10 atoms, 294 k-points, 147-point k-mesh for the optics, 139 bands, k·p interpolation between the k-points): 1.9 min on 4 vCPUs (AMD EPYC)."]}}